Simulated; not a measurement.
{"formula": "CoSb3", "space_group": "Im-3", "property": "sound speeds, the Debye temperature, and rough estimates of the thermal conductivity", "method": {"name": "Christoffel's equation for sound, starting from the crystal as relaxed in optB88-vdW", "program": "VASP 6.6.1", "run_in": "optB88-vdW", "by_quantity": ["Debye temperature, longitudinal speed of sound, transverse speed of sound: optB88-vdW, from the elastic constants"], "in_general": "The elastic constants, from strained cells in the ground state's own method, give the speeds and the Debye temperature. Cahill's model gives the conductivity of a glass, and Slack's formula a rough one for the crystal, with no scattering calculated and the anharmonicity guessed from Poisson's ratio. In our test on 51 measured crystals, with r²SCAN's elastic constants, Slack's was typically off by a factor of 2.6, either way. The ground state's own program gives the stresses. Our own scripts fit the elastic constants to them, and apply the published formulas."}, "structure": {"cell": {"a": 9.135}, "sites": [["Co", "8c", 0.25, 0.25, 0.25], ["Sb", "24g", 0, 0.1588, 0.3333]], "relaxed_in": "optB88-vdW", "starting_structure": "a measured one from the Crystallography Open Database"}, "values": {"longitudinal_sound_speed_of_a_polycrystal_in_km/s": 4.64, "shear_sound_speed_of_a_polycrystal_in_km/s": 2.77, "Debye_mean_of_the_sound_speeds_in_km/s": 3.06, "highest_sound_speed_in_any_direction_in_km/s": 4.92, "lowest_sound_speed_in_any_direction_in_km/s": 2.56, "acoustic_impedance_of_a_polycrystal_in_MRayl": 34.3, "Debye_temperature_from_the_elastic_constants_in_K": 316, "least_lattice_thermal_conductivity_at_300_K_by_Cahill's_model_in_W/(m_K)": 0.64, "lattice_thermal_conductivity_at_300_K_by_Slack's_formula_in_W/(m_K)": null}, "notes_on_the_results": {"notes": ["Sound, from the elastic constants by VASP's optB88-vdW: in a polycrystal 4.64 km/s lengthwise and 2.77 in shear, from a bulk modulus of 83.4 GPa, a shear modulus of 56.8 GPa and a density of 7.39 g/cm³. Its acoustic impedance is 34.3 MRayl.", "The three waves' speeds in km/s are 4.92, 2.56 and 2.56 along a. Over all directions they range from 2.56 to 4.92.", "Debye temperature: 316 K, from a mean speed of 3.06 km/s, which is over the single crystal's directions and weights the slowest waves most.", "Cahill's model gives 0.64 W/(m K) at 300 K for the conductivity that its lattice would have as a glass, which is roughly the least that it could have.", "In optB88-vdW it is a metal, whose electrons carry and scatter heat, so Slack's estimate is left out."]}, "run_times": {"this_calculation": ["The learned potential PET-OMat, finite-difference Hessian to precondition DFT's relaxation, 2 runs (16 atoms): 8 to 9 s each on 4 vCPUs (Intel Xeon).", "VASP, optB88-vdW relaxation in a fixed cell for the elastic constants, 2 runs (16 atoms, 8×8×8 k-mesh): 67 min (5 steps) and 71 min (4 steps) on 32 vCPUs.", "Together these used 74 vCPU-hours."]}}